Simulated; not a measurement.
{"formula": "K4MnO4", "space_group": "P-1", "property": "magnetocrystalline anisotropy and orbital moments", "method": {"name": "r²SCAN with spin–orbit coupling, in the projected form, by second variation", "program": "dft", "known_error": "Our tests hardly cover such a crystal, and so don't give its error. r²SCAN has no unique form for spins that can tilt. On 60 random magnets with small cells, in the DFT code but with older PAW data and coarser k-meshes, the spin–orbit part in its multicollinear form, which we trust less, differed from the projected form's by a median of 21%, and had the other sign for 6. In the projected form, second variation came within 10% of self-consistent runs for 56 of the 58 of those that had both."}, "notes": ["These values belong to the calculated collinear order, which may well not be the real one, and another order would have others.", "The anisotropy is for 0 K, and includes the dipolar energy. We haven't tested the orbital moments against measurements.", "An element's sites are numbered as they come in the structure.", "The remaining notes are on the crystal's structure and ground state.", "In our tests on oxides, the gap in r²SCAN with a U missed measured ones by 0.5 eV on average, and was about as often too wide as too narrow.", "r²SCAN+U can choose the wrong magnetic order, or give one to a crystal that really has none."], "caution": "Some of these results are doubtful; see the notes after them.", "structure": {"cell": {"a": 6.235, "b": 6.423, "c": 9.388, "alpha": 78.28, "beta": 71.43, "gamma": 67.14}, "sites": [["K", "2i", 0.0091, 0.2797, 0.4386], ["K", "2i", 0.0839, 0.7552, 0.156], ["K", "2i", 0.2675, 0.2466, 0.0353], ["K", "2i", 0.4666, 0.2204, 0.6241], ["Mn", "2i", 0.3435, 0.7326, 0.7515], ["O", "2i", 0.1755, 0.5432, 0.8069], ["O", "2i", 0.1999, 0.96, 0.6304], ["O", "2i", 0.3282, 0.9029, 0.8883], ["O", "2i", 0.3673, 0.4561, 0.3434]], "relaxed_in": "r²SCAN+U (U = 1.7 eV on Mn)", "starting_structure": "a calculated one from the Materials Project"}, "values": {"anisotropy_constant_MJ_per_m3": 0.026, "anisotropy_energy_meV_per_magnetic_atom": 0.027, "easy_axis": "[−0.09 −0.21 1]", "hard_axis": "[−0.38 1 0.03]", "direction_is_clear_of_the_known_error": false, "spin_magnetisation_T": 0.21, "orbital_moments_μB": {"spins along [−0.09 −0.21 1]": {"Mn": -0.029, "O1": 0.005, "O2": 0.002, "O3": 0.001, "O4": 0.004}, "spins along [1 0 −0.14]": {"Mn": -0.027, "O1": 0.001, "O2": 0.004, "O3": 0.004, "O4": 0.001}}}, "ground_state": {"method": "r²SCAN+U", "program": "dft", "energy_above_hull_meV_per_atom": 0, "magnetic_order": "ferromagnetic", "kind_of_order_is_decided_in_this_method": false}, "notes_on_the_results": {"notes": ["These values may be far off, even in sign, since it is an insulator whose Mn has 3 of one spin's d orbitals, and none of the other's, over 80% full, but doesn't lie in an octahedron of anions.", "Spin–orbit coupling is added to the collinear state by second variation. In r²SCAN the spin moments within atomic spheres are Mn 2.28, O1 0.06, O2 0.04, O3 0.06, O4 0.05 μB. This calculation leaves out the U, so its moments and gap differ from the ground state's. Without spin–orbit coupling, and on a rough k-mesh, the gap is about 0.9 eV.", "The easiest direction comes out as [−0.09 −0.21 1]. Spins along [1 0 −0.14] cost 0.027 meV per magnetic atom more, and along [−0.38 1 0.03], the hardest, 0.845. The barrier between the first two is K = 0.026 MJ/m³. K is less than semilocal functionals usually miss by in an insulator, so which direction is easier isn't settled.", "In meV per magnetic atom, the energy along [1 0 −0.14] less that along [−0.09 −0.21 1] is made of +0.0259 from spin–orbit coupling in second variation and +0.0007 from the dipolar fields between the atoms (without a sample's shape). Half the change in each element's spin–orbit energy is K +0.0006, Mn +0.0327, O −0.0071. That splits what two elements cause together equally between them, and would add up to the first part if second order were exact.", "Orbital moments are means over a site's atoms, projected on orthogonalised (Löwdin) atomic orbitals, in second variation, and positive where parallel to the atom's spin.", "The anisotropy field 2|K|/M would be 0.307 T and the hardness 0.85, but no field, magnetic hardness or energy product is given as a value, since K's sign isn't settled.", "The dipolar part is summed over the spin density of the run without spin–orbit coupling. It leaves out each atom's field on itself, taking an atom to be all the points that lie nearest to it. With touching spheres as the atoms, it would be +0.0028 meV per magnetic atom, in place of +0.0007.", "In its projected form, r²SCAN sees the spin density only along the direction that is being tested, so a tilt of the spins away from that direction has no exchange field.", "The finest k-mesh has 480 points, with a smearing of 0.05 eV. The directions are compared by their free energies at that smearing. The PAW data and the cutoff, of 594 eV, are the defaults of the DFT code.", "The remaining notes are on the crystal's structure and ground state.", "The magnetic order is undecided, since the lowest states are too close to rank with confidence.", "The gap depends on the order: in r²SCAN+U and on the same k-points, another state, with opposed spins and no net moment, has a gap that is 0.14 eV wider."]}, "run_times": {"this_property": ["r²SCAN single point, 2 runs (18 atoms, spin-polarised): 34 s (32 k-points) and 48 s (60 k-points) on 8 vCPUs (Intel Xeon).", "NumPy and SciPy, dipolar sum over the spin density: 17 s on 8 vCPUs (Intel Xeon).", "r²SCAN single point with force-theorem magnetic anisotropy, continued from the converged state (18 atoms, 60 k-points, 480-point k-mesh for the non-self-consistent bands, spin-polarised): 8.4 min on 8 vCPUs (Intel Xeon).", "Together these used 80 vCPU-minutes."]}}